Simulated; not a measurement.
{"material": "amorphous Ga₄₇Zn₂₇Al₁₄In₁₂ oxide", "family": "amorphous oxide semiconductors", "design": {"base": "Ga", "second": "Zn", "second_percent": 27, "third": "Al", "third_percent": 14, "fourth": "In", "fourth_percent": 12}, "nominal_atomic_percent": {"Al": 5.92, "Ga": 19.87, "In": 5.07, "O": 57.72, "Zn": 11.42}, "method": "One cell of this glass, which learned potentials quenched from the melt and DFT then relaxed. One cell's values scatter about the glass's. Springs kept the hot anions from pairing. So fast a quench leaves more disorder than a real glass has, and the composition may really crystallise or unmix. VASP then calculated the cells in r²SCAN+rVV10 at one k-point, without spin. A cell counts as relaxed if no force is over 0.15 eV/Å. A learned potential proposes how the ions follow a strain or a field, and directions in which it slides are pinned. That can leave one cell's modulus a fifth too high. The moduli are Voigt's averages, an upper bound. Neighbours are counted within 1.32 times the cation's usual distance to its three nearest anions, and their means are over the cations. The mean bond length averages each kind of bond's median. The formation energy is from the elements' crystals and molecules, whose runs had their own cutoff and k-meshes, with no correction. The electrons' responses are plain r²SCAN's. The spectrum is of independent electrons on a finer mesh, with the empty bands raised by HSE06's shift. Tauc's line is fitted where α is 30,000 to 200,000 per cm, and no gap is given where it ends well below the cells' lowest transitions. The index is at 633 nm, from ε∞ in a finite field, with that spectrum's dispersion.", "check_against_measurements": {"summary": "Against measurements on dense films and bulk glasses of oxides and oxynitrides, this method's mean error, and its root-mean-square error in a change, were: density 1% low and 5% (45 cases); Young's modulus 18% low and 21% (29 cases); index 1% high and 3% (34 cases); dielectric constant κ 3% low and 37% (76 cases); Tauc gap 13% low and 23% (31 cases, and 1 with no value). Over amorphous materials of all sorts, they were 1% high and 2% for 50 bond lengths, and 1% high and 13% for 53 coordination numbers. No formation energy or thermal conductivity was compared.", "properties": {"density": {"bar": "met", "least_change_taken_as_resolved": "12%"}, "Young's modulus": {"bar": "missed, with an error in a change of 21% (23% among films), against a bar of 11% and 64% for predicting no change", "least_change_taken_as_resolved": "26%"}, "refractive index": {"bar": "missed, with an error in a change of 4.1% among films, against a bar of 3.5% and 19% for predicting no change", "least_change_taken_as_resolved": "7%"}, "dielectric constant κ": {"bar": "missed, with an error in a change of 37% (45% among films), against a bar of 15% and 90% for predicting no change", "least_change_taken_as_resolved": "57%"}, "mean bond length": {"bar": "missed, with an error in a change of 2.7% among films, against a bar of 2% and 22% for predicting no change", "least_change_taken_as_resolved": "4%"}, "mean coordination number": {"bar": "missed, with an error in a change of 13% (15% among films), against a bar of 10% and 69% for predicting no change", "least_change_taken_as_resolved": "17%"}}}, "atoms_in_the_cell": {"Al": 6, "Ga": 19, "In": 5, "O": 56, "Zn": 11}, "density_g_per_cm3": 5.107, "youngs_modulus_gpa": 104.074, "mean_coordination": 4.585, "mean_bond_length_angstrom": 1.944, "formation_energy_ev_per_atom": -2.051, "static_dielectric_constant": 10.334, "refractive_index": 1.889, "bulk_modulus_gpa": 96.462, "shear_modulus_gpa": 39.416, "electronic_dielectric_constant": 3.449, "hse06_gap_between_levels_at_gamma_ev": 3.324, "failures": [], "structure_from_the_learned_potential": {"cubic_cell_side_angstrom": 10.643, "positions_angstrom": {"Al": [[9.285, 8.16, 7.772], [5.232, 6.357, 5.08], [1.801, 7.765, 7.403], [5.648, 7.334, 0.906], [4.238, 8.819, 3.144], [7.199, 6.055, 7.441]], "Ga": [[5.258, 0.608, 10.061], [4.893, 1.538, 2.056], [6.782, 9.959, 2.459], [8.253, 6.158, 4.369], [3.469, 2.877, 9.482], [8.632, 3.748, 9.521], [1.115, 2.729, 7.313], [8.109, 1.869, 0.952], [4.023, 3.75, 3.872], [9.908, 3.81, 2.056], [0.317, 1.602, 10.235], [8.272, 0.355, 8.9], [6.895, 10.548, 5.86], [6.031, 4.612, 10.167], [4.068, 8.918, 6.201], [10.037, 6.765, 2.182], [3.732, 6.445, 9.152], [1.374, 8.484, 4.209], [10.487, 3.02, 4.86]], "In": [[2.514, 6.226, 1.83], [10.498, 10.54, 6.74], [0.411, 6.099, 9.966], [2.25, 0.788, 4.349], [2.744, 10.155, 9.001]], "O": [[3.397, 10.594, 5.878], [3.962, 10.062, 0.07], [6.102, 5.645, 1.038], [0.733, 1.617, 5.782], [6.809, 8.436, 1.567], [1.14, 10.553, 0.015], [8.72, 3.068, 5.278], [0.423, 10.059, 4.436], [1.295, 9.473, 7.767], [6.215, 1.675, 5.82], [6.594, 10.334, 9.275], [9.468, 9.579, 8.777], [1.05, 7.114, 3.049], [4.204, 7.531, 1.948], [9.126, 0.559, 0.053], [8.411, 2.624, 2.602], [8.49, 5.836, 6.177], [10.06, 7.596, 0.517], [0.535, 3.015, 3.166], [1.887, 2.677, 10.473], [2.361, 6.686, 10.44], [0.104, 7.12, 7.994], [7.774, 7.488, 8.249], [0.237, 1.546, 8.374], [4.705, 8.011, 4.635], [3.902, 5.224, 4.953], [0.684, 4.191, 6.136], [5.046, 10.383, 2.991], [4.322, 4.589, 9.518], [10.102, 4.611, 8.836], [3.302, 2.532, 5.008], [9.818, 2.939, 0.358], [5.848, 9.357, 6.701], [9.014, 7.618, 3.534], [5.657, 6.348, 6.753], [4.081, 1.184, 8.569], [3.561, 8.398, 7.98], [4.735, 2.209, 0.24], [6.507, 5.737, 4.03], [3.227, 4.378, 2.333], [8.394, 0.419, 6.863], [7.643, 10.427, 4.077], [6.599, 0.81, 1.321], [0.407, 5.231, 1.314], [9.526, 8.714, 6.159], [7.206, 4.803, 8.693], [8.918, 5.229, 2.812], [2.991, 1.422, 2.395], [5.256, 7.3, 9.798], [8.052, 2.21, 8.696], [2.469, 6.112, 7.826], [2.592, 9.45, 3.12], [5.593, 2.966, 3.114], [2.812, 3.217, 7.691], [2.218, 7.896, 5.695], [7.348, 3.507, 0.3]], "Zn": [[10.124, 9.404, 10.611], [2.04, 3.026, 1.721], [6.114, 8.554, 8.52], [10.173, 5.43, 7.05], [6.886, 4.516, 2.379], [9.224, 9.307, 4.364], [7.272, 2.259, 4.142], [2.54, 10.418, 1.365], [4.285, 1.604, 6.515], [7.875, 2.397, 6.837], [2.874, 4.806, 6.496]]}}, "structure_relaxed_by_dft": {"cubic_cell_side_angstrom": 10.612, "positions_angstrom": {"Al": [[9.25, 8.126, 7.747], [5.196, 6.337, 5.077], [1.778, 7.731, 7.386], [5.642, 7.328, 0.897], [4.227, 8.805, 3.15], [7.153, 6.029, 7.434]], "Ga": [[5.27, 0.631, 10.041], [4.875, 1.551, 2.045], [6.767, 9.938, 2.437], [8.219, 6.144, 4.35], [3.458, 2.879, 9.439], [8.626, 3.74, 9.507], [1.065, 2.747, 7.32], [8.096, 1.853, 0.955], [4.016, 3.751, 3.85], [9.89, 3.771, 2.051], [0.312, 1.559, 10.212], [8.267, 0.354, 8.868], [6.867, 10.532, 5.855], [6.001, 4.573, 10.158], [4.048, 8.889, 6.199], [10.011, 6.722, 2.156], [3.736, 6.451, 9.09], [1.357, 8.455, 4.199], [10.451, 3.02, 4.841]], "In": [[2.531, 6.225, 1.82], [10.476, 10.508, 6.717], [0.459, 6.045, 9.906], [2.235, 0.804, 4.337], [2.745, 10.121, 8.991]], "O": [[3.383, 10.567, 5.859], [3.971, 10.049, 0.082], [6.057, 5.637, 1.043], [0.721, 1.625, 5.775], [6.829, 8.418, 1.532], [1.147, 10.485, 0.02], [8.683, 3.093, 5.276], [0.412, 10.045, 4.412], [1.305, 9.448, 7.74], [6.193, 1.693, 5.822], [6.593, 10.305, 9.25], [9.45, 9.54, 8.746], [1.049, 7.074, 3.041], [4.207, 7.536, 1.945], [9.123, 0.535, 0.072], [8.453, 2.532, 2.623], [8.435, 5.829, 6.164], [10.028, 7.532, 0.483], [0.569, 2.995, 3.159], [1.874, 2.651, 10.426], [2.373, 6.7, 10.408], [0.091, 7.097, 7.972], [7.745, 7.456, 8.233], [0.2, 1.521, 8.351], [4.698, 7.991, 4.631], [3.851, 5.233, 4.917], [0.689, 4.206, 6.1], [5.034, 10.363, 2.989], [4.307, 4.591, 9.458], [10.119, 4.549, 8.774], [3.295, 2.533, 4.992], [9.796, 2.923, 0.347], [5.834, 9.321, 6.695], [8.991, 7.6, 3.505], [5.6, 6.307, 6.759], [4.08, 1.178, 8.543], [3.538, 8.341, 7.978], [4.735, 2.259, 0.232], [6.468, 5.718, 4.026], [3.251, 4.374, 2.289], [8.38, 0.435, 6.839], [7.609, 10.413, 4.066], [6.563, 0.811, 1.285], [0.429, 5.186, 1.292], [9.501, 8.678, 6.133], [7.196, 4.785, 8.687], [8.884, 5.191, 2.8], [2.983, 1.426, 2.385], [5.26, 7.292, 9.769], [7.99, 2.205, 8.702], [2.419, 6.073, 7.812], [2.582, 9.429, 3.125], [5.602, 2.965, 3.11], [2.781, 3.202, 7.662], [2.207, 7.863, 5.684], [7.343, 3.515, 0.355]], "Zn": [[10.079, 9.343, 10.588], [2.037, 3.032, 1.693], [6.112, 8.542, 8.518], [10.127, 5.426, 7.002], [6.846, 4.512, 2.372], [9.185, 9.295, 4.34], [7.259, 2.251, 4.136], [2.534, 10.374, 1.373], [4.263, 1.616, 6.512], [7.839, 2.419, 6.838], [2.811, 4.784, 6.448]]}}, "run_times": ["melt and quench on the learned potential PET-MAD-S 1.6 (with VASP's single points, to correct its pressure), 6 runs (97 to 104 atoms): 3,021 to 4,215 s each on 16 vCPUs (AMD EPYC).", "r²SCAN+rVV10 relaxation in VASP, 6 runs (97 to 104 atoms): 628 to 4,594 s each on 16 vCPUs (AMD EPYC, Intel Xeon).", "r²SCAN response to a field in VASP, 4 runs (97 to 104 atoms): 1,901 to 5,683 s each on 16 vCPUs (AMD EPYC, Intel Xeon).", "r²SCAN+rVV10 force constants in VASP, 4 runs (97 to 104 atoms): 1,554 to 2,408 s each on 16 vCPUs (AMD EPYC, Intel Xeon).", "r²SCAN+rVV10 elastic constants in VASP, 6 runs (97 to 104 atoms): 1,630 to 5,323 s each on 16 vCPUs (AMD EPYC, Intel Xeon).", "HSE06 levels in VASP, 4 runs (97 to 104 atoms): 337 to 433 s each on 16 vCPUs (AMD EPYC, Intel Xeon).", "r²SCAN optical spectrum in VASP, 4 runs (97 to 104 atoms): 1,195 to 2,348 s each on 16 vCPUs (AMD EPYC, Intel Xeon)."]}